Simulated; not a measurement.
{"formula": "La4AgAu3", "space_group": "Pmm2", "property": "optical response and colour of a metal", "method": {"name": "r²SCAN", "program": "dft", "known_error": "In our tests on 21 metals, its reflectance near 633 nm missed the measured one by 4 percentage points in the median, but by 19 to 28 in copper, TiN and AuAl₂, and in an earlier test by 38 in VN."}, "notes": ["The spectrum is that of independent particles, without local fields or spin–orbit coupling. The free electrons' damping isn't calculated, but taken as 0.1 eV. The transitions between bands are smeared by 0.1 eV, and their lifetimes, which would smooth peaks and dips, are left out.", "A reflectance is a flat surface's at normal incidence, and the colour is that of its mirror reflection in daylight. They and ε are means over polarisations. The film is free-standing and has that mean ε, and the sunlight is AM1.5G. The sphere is far smaller than the wavelength, and a value for a range is a mean over photon energy.", "r²SCAN puts the filled d bands of Au too high, so any transitions from them begin too low, in a true metal by some tenths of an eV. r²SCAN misplaces the f levels of La, so the transitions from or to them are unreliable.", "The lowest plasmon is taken as the first energy at which ε₁ rises through zero with an ε₂ under 2, or under 5 if that zero is sharp. The strongest peak of energy loss can lie far higher. Over 8 eV ε₁ often grazes zero, so the plasmon can be many eV wide, and another zero could have counted. Its energy hasn't been tested against measurement."], "structure": {"cell": {"a": 4, "b": 4.832, "c": 11.572}, "sites": [["La", "1a", 0, 0, 0], ["La", "1b", 0, 0.5, 0.2663], ["La", "1c", 0.5, 0, 0.493], ["La", "1d", 0.5, 0.5, 0.7676], ["Ag", "1a", 0, 0, 0.7126], ["Au", "1b", 0, 0.5, 0.5482], ["Au", "1c", 0.5, 0, 0.219], ["Au", "1d", 0.5, 0.5, 0.0451]], "relaxed_in": "r²SCAN", "starting_structure": "a calculated one from the Alexandria database"}, "values": {"unscreened_plasma_energy_of_free_electrons_eV": 3.71, "least_unscreened_plasma_energy_over_polarisations_eV": 3.46, "polarisation_of_plasmon_and_onset": "along a", "lowest_plasmon_eV": 10.4, "interband_onset_eV": null, "reflectance_percent": {"450 nm": 42, "550 nm": 58, "633 nm": 65, "650 nm": 65}, "permittivity_at_633_nm": {"ε1": -9.5, "ε2": 12}, "interband_ε2": {"0.5 eV": 77, "0.75 eV": 46, "1 eV": 34, "1.25 eV": 28, "1.5 eV": 20, "2 eV": 11, "3 eV": 6.1, "5 eV": 5.7}, "plasmonic_quality_−ε1/ε2_at_633_nm": 0.8, "colour_CIELAB": {"L*": 81, "a*": 2, "b*": 16, "C*": 16}, "sunlight_absorbed_by_an_opaque_piece_percent": 38, "daylight_through_a_10_nm_film_percent": 43, "width_of_hyperbolic_range_eV": 0.0, "absorption_of_a_small_sphere_in_water_um2_per_um3": {"400 to 700 nm": 31, "700 to 1350 nm": 5.6}, "mean_interband_ε2_from_800_to_2500_nm": 38}, "ground_state": {"method": "r²SCAN", "program": "dft", "energy_above_hull_meV_per_atom": 2, "magnetic_order": "none"}, "notes_on_the_results": {"notes": ["The free electrons' plasma energy is 3.71 eV (3.9 along a, 3.7 along b and 3.5 along c). The plasmon is given for light polarised along a, where the crystal conducts best. That polarisation's ε₁ first rises through zero at 3.52 eV, but with an ε₂ of 4.2 that is too damped to count as a plasmon. With such a loss a zero counts only if its width is under a fifth of its energy, and this one's width is 1.05 eV. The lowest zero that is sharp, or has little loss, is the plasmon at 10.40 eV.", "Up to 8 eV, the mean ε₂ of the transitions between bands has a local peak of 7.0 at 5.6 eV. For light polarised along a, the ε₂ of the transitions between bands is already over 1 at 0.3 eV, the lowest energy that is looked at, so no onset is given. A clear window, in which it stays under 1 just above the plasmon, is looked for only where the plasmon lies under 5 eV.", "At 633 nm, by axis, ε is −12 + 11i along a, −5.3 + 12i along b and −11 + 13i along c. Depending on the polarisation, it reflects 71% along a, 56% along b and 68% along c, a contrast of 15 points.", "The absorption of a small sphere of it in water has no strong, clear peak between 0.5 and 5 eV. The sphere's plasmon needs ε₁ near −3.5 and a small ε₂.", "From 2.72 eV to 3.52 eV, ε₁ is negative for one polarisation and positive for another, and that is the widest of several such stretches. But to count as hyperbolic it has to be larger in size than ε₂ in both, and no such range is 0.05 eV wide. Within that stretch it comes nearest at 3.24 eV, where ε is −1.6 + 5.7i along a, 2.4 + 6.6i along b and −0.78 + 6.1i along c."]}, "run_times": {"this_property": ["r²SCAN single point with independent-particle optics (8 atoms, 270 k-points, 135-point k-mesh for the optics, 174 bands, k·p interpolation between the k-points): 3.1 min on 4 vCPUs (AMD EPYC)."]}}